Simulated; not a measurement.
{"material": "amorphous SiO₂/largely crystalline HfO₂ with an oxide layer of 75% Y and 25% Mg", "family": "dipole layers between amorphous silica and largely crystalline hafnia", "design": {"dopant": "Mg", "codopant": "Y", "share": 75}, "added_cations_1e14_per_cm2": {"Mg": 1.81, "Y": 5.44}, "method": "Learned potentials made this structure. NEP89 quenched the two films, and PET-MAD relaxed them, and then, with every mass set to 25 u, melted the middle of the stack at 5000 K, held it at 3200 K for 4.5 ps, cooled it to 1400 K in 9 ps and then to 100 K, and relaxed it. r²SCAN at 500 eV (PAW, Γ point, dipole correction) then relaxed it for up to 12 steps, towards 0.12 eV/Å. Atoms tagged 0 stayed where the potentials put them, and those tagged 2 moved as one body. The undoped stacks' and crystalline oxides' values were calculated beforehand in the DFT code, with the same PAW files. A threshold shift is the vacuum step of a blank, which is the same stack with a layer of HfO₂, less this stack's.", "check_against_measurements": "This method missed its check: for six elements, differences between mean shifts were 0.32 V off, where 0.25 was allowed and predicting no change gives 0.44. That supports a large change's direction, and not its size. The other quantities are unchecked. Measured with Y alone, in other stacks: −0.14 V for 0.1 nm of its oxide, and −0.22 V for 0.7 nm (Zheng et al., IEEE Transactions on Electron Devices, 2022).", "limits": "There is no silicon channel, gate metal or fixed charge, and the layer was put at the interface by hand. The potentials have no explicit long-range electrostatics. PET-MAD's energies favour large dipoles more than r²SCAN's do, so it probably exaggerates differences between layers. The slab's free faces can set its gap. The melt's height is fixed by an assumed volume for each oxide, which the added thickness mostly repeats.", "note": "This is one small glass. Its step scatters from glass to glass by 0.6 to 1.2 V, depending on the layer, so only the mean of many is a prediction. A state's shares are as the DFT code divides it among the atoms, and another division would give other shares.", "zero_of_the_shifts": "The blank only adds HfO₂ to HfO₂, which should shift nothing, yet its vacuum step lies 0.26 ± 0.05 V from that of the stack with no layer, for an unknown cause. So the zero of these shifts is unsure by about that much, and those from the blank were mostly more negative than the measured ones.", "threshold_shift_of_all_cells_V": {"mean": -0.417, "standard_error": 0.074, "cells": 127, "mean_from_the_stack_with_no_layer": -0.151}, "r2SCAN": {"vacuum_step_hafnia_less_silica_eV": -1.219, "slab_gap_eV": 4.104, "highest_filled_state_shares": {"O": 0.94, "Si": 0.03, "Hf": 0.0, "Y": 0.01, "Mg": 0.02}, "lowest_empty_state_shares": {"O": 0.4, "Si": 0.0, "Hf": 0.59, "Y": 0.01, "Mg": 0.0}, "threshold_shift_V": -0.047, "largest_force_left_eV_per_angstrom": 0.086, "dopants": {"Mg": {"effective_coordination_number": 4.07, "oxygen_bond_angstrom": 2.029, "share_of_its_oxygens_on_Si": 0.56, "share_of_its_oxygens_on_Hf": 0.56}, "Y": {"effective_coordination_number": 5.14, "oxygen_bond_angstrom": 2.259, "share_of_its_oxygens_on_Si": 0.7, "share_of_its_oxygens_on_Hf": 0.48}}, "Si_O_Si_bridges": 38, "oxygens_on_one_Si": 20, "O_O_bonds": 0}, "structure_from_the_learned_potentials": {"cell_angstrom": [10.5, 10.5, 29.0], "elements": "O O Si O O O O O O Si Si O Si Si Si O O O Si O O O Si O O O Si Si O O Si O O O Si O Si O O Si O O O O O Si O Si O Si Si O O Si Si Si O O O O O Si O O O O Si Si O O O O Hf O O Hf Hf O O Hf O O O Hf O O O O O O O O O Hf O O O Hf Hf O O Hf O Hf O O Hf O Hf O Hf O O O Hf O Hf Hf O O O O O Hf Hf O Hf Hf Hf Hf O O O O O O Hf O O O O Hf O O Y O O Mg Y O Mg O O O O O Y O Y O Y Y O", "tags": "0111101110000010111110111110000101101110001000100110001101101110110101012112212111112221121122221122211112222121211112222211211211111122112222221111111111111111111", "positions_angstrom": [[4.499, 5.243, 8.095], [2.062, 2.649, 9.639], [8.799, 5.233, 12.57], [10.056, 9.15, 11.334], [3.365, 9.708, 9.666], [5.368, 9.921, 7.925], [7.797, 5.045, 13.814], [10.462, 1.365, 11.752], [8.021, 5.09, 11.146], [0.792, 3.009, 8.746], [7.914, 2.068, 6.471], [8.447, 5.785, 8.605], [2.76, 0.124, 5.731], [0.438, 2.083, 5.961], [7.609, 6.107, 9.962], [2.792, 8.955, 5.318], [0.362, 7.974, 18.243], [7.97, 7.623, 10.446], [0.682, 5.692, 16.377], [5.961, 6.126, 9.966], [1.932, 10.115, 11.917], [0.823, 3.657, 5.576], [5.656, 7.194, 14.528], [6.117, 1.108, 9.934], [10.315, 10.139, 13.718], [8.089, 2.258, 11.156], [2.988, 2.9, 10.94], [3.788, 9.513, 8.118], [1.086, 4.467, 8.027], [6.609, 2.054, 5.466], [2.963, 7.455, 6.148], [5.575, 6.675, 13.002], [4.731, 3.863, 5.841], [5.602, 5.877, 15.541], [5.106, 4.756, 9.523], [4.02, 1.155, 5.312], [4.014, 9.44, 15.53], [8.576, 3.707, 16.212], [7.084, 7.787, 14.945], [8.201, 5.135, 7.148], [9.337, 1.757, 5.718], [6.716, 5.608, 6.579], [4.588, 9.493, 11.913], [8.079, 3.522, 7.175], [2.84, 0.066, 7.35], [6.01, 0.874, 8.341], [9.432, 6.757, 12.481], [5.057, 2.26, 5.999], [9.622, 5.495, 6.377], [9.628, 2.656, 11.266], [6.537, 2.477, 10.749], [3.342, 8.028, 7.625], [1.396, 0.926, 5.271], [5.08, 5.308, 6.566], [3.429, 10.305, 11.199], [7.441, 2.516, 16.109], [7.493, 1.018, 7.662], [6.299, 3.638, 9.578], [10.199, 5.556, 17.702], [1.676, 6.366, 6.165], [3.952, 4.201, 10.496], [8.864, 8.142, 11.747], [10.05, 3.136, 9.778], [4.261, 6.503, 5.768], [3.661, 1.439, 11.164], [1.772, 6.87, 16.219], [0.707, 5.04, 6.515], [0.355, 10.321, 12.186], [0.707, 1.94, 7.543], [2.245, 3.402, 12.258], [5.08, 1.998, 7.612], [5.814, 2.911, 12.107], [9.096, 4.677, 22.19], [5.612, 7.497, 19.743], [7.265, 2.393, 17.789], [3.845, 2.09, 23.296], [7.345, 2.091, 23.298], [3.992, 0.244, 14.612], [5.594, 6.039, 23.671], [2.164, 8.94, 18.377], [3.656, 2.246, 17.767], [7.459, 7.641, 17.855], [0.553, 0.009, 17.956], [9.07, 8.984, 18.256], [0.341, 8.813, 21.914], [9.098, 3.235, 23.72], [3.844, 8.813, 21.911], [3.982, 4.874, 17.971], [7.313, 5.022, 18.056], [3.849, 6.091, 21.712], [5.415, 9.499, 16.344], [3.915, 10.04, 18.376], [7.339, 8.812, 21.913], [9.089, 9.925, 22.197], [7.343, 6.093, 21.712], [9.09, 0.791, 23.67], [0.344, 2.813, 18.183], [0.282, 6.491, 19.633], [5.592, 9.929, 22.2], [7.349, 3.562, 21.904], [2.094, 3.232, 23.714], [0.328, 1.139, 19.611], [5.675, 10.182, 20.088], [3.56, 5.902, 16.252], [9.155, 4.952, 19.999], [0.345, 6.093, 21.711], [5.597, 4.679, 22.189], [5.593, 0.794, 23.677], [0.342, 7.336, 23.3], [9.194, 10.219, 19.985], [3.843, 7.337, 23.3], [1.997, 10.151, 20.063], [9.089, 8.481, 23.725], [8.974, 2.228, 19.743], [8.992, 3.701, 18.341], [2.022, 4.938, 19.879], [7.325, 6.361, 19.591], [0.343, 2.09, 23.294], [2.092, 6.037, 23.667], [3.847, 3.561, 21.902], [2.093, 0.79, 23.667], [0.341, 0.842, 21.711], [9.029, 7.505, 19.856], [7.264, 1.079, 19.601], [7.339, 7.337, 23.301], [3.552, 4.372, 14.725], [2.217, 3.54, 18.414], [2.092, 9.924, 22.195], [5.689, 8.974, 18.282], [3.946, 6.3, 19.571], [5.59, 4.994, 20.08], [2.155, 2.167, 19.896], [5.562, 2.202, 19.711], [2.215, 7.427, 19.787], [3.851, 0.842, 21.713], [2.093, 8.48, 23.723], [3.9, 1.06, 19.632], [1.631, 1.992, 15.141], [7.34, 0.843, 21.714], [0.345, 3.562, 21.9], [5.59, 8.484, 23.729], [2.097, 4.676, 22.189], [9.093, 6.039, 23.669], [5.596, 3.237, 23.715], [1.282, 3.786, 14.073], [3.932, 7.457, 17.783], [7.347, 10.2, 18.149], [5.691, 3.748, 18.492], [0.719, 0.062, 15.706], [2.534, 9.442, 16.279], [5.947, 8.233, 11.768], [10.307, 5.474, 15.06], [6.0, 3.008, 15.485], [1.8, 4.479, 16.558], [9.397, 9.217, 16.247], [7.713, 8.911, 12.571], [8.008, 5.918, 16.003], [4.179, 7.875, 14.889], [5.606, 4.386, 13.596], [9.846, 3.905, 12.427], [8.084, 9.741, 14.649], [3.825, 2.127, 15.563], [8.015, 1.239, 15.371]]}, "structure_after_r2SCAN": {"cell_angstrom": [10.5, 10.5, 29.0], "elements": "O O Si O O O O O O Si Si O Si Si Si O O O Si O O O Si O O O Si Si O O Si O O O Si O Si O O Si O O O O O Si O Si O Si Si O O Si Si Si O O O O O Si O O O O Si Si O O O O Hf O O Hf Hf O O Hf O O O Hf O O O O O O O O O Hf O O O Hf Hf O O Hf O Hf O O Hf O Hf O Hf O O O Hf O Hf Hf O O O O O Hf Hf O Hf Hf Hf Hf O O O O O O Hf O O O O Hf O O Y O O Mg Y O Mg O O O O O Y O Y O Y Y O", "tags": "0111101110000010111110111110000101101110001000100110001101101110110101012112212111112221121122221122211112222121211112222211211211111122112222221111111111111111111", "positions_angstrom": [[4.499, 5.243, 8.095], [2.057, 2.64, 9.64], [8.981, 5.241, 12.488], [10.191, 9.141, 11.225], [3.356, 9.688, 9.653], [5.368, 9.921, 7.925], [8.074, 5.051, 13.794], [10.549, 1.336, 11.647], [8.065, 5.089, 11.15], [0.792, 3.009, 8.746], [7.914, 2.068, 6.471], [8.447, 5.785, 8.605], [2.76, 0.124, 5.731], [0.438, 2.083, 5.961], [7.631, 6.1, 9.967], [2.792, 8.955, 5.318], [0.763, 8.011, 18.139], [7.989, 7.627, 10.448], [1.04, 5.784, 16.269], [5.993, 6.096, 9.954], [2.06, 10.112, 11.924], [0.823, 3.657, 5.576], [6.017, 7.198, 14.434], [6.168, 1.082, 9.932], [10.484, 10.134, 13.634], [8.141, 2.235, 11.179], [3.043, 2.874, 10.9], [3.788, 9.513, 8.118], [1.086, 4.467, 8.027], [6.609, 2.054, 5.466], [2.963, 7.455, 6.148], [5.908, 6.685, 12.911], [4.731, 3.863, 5.841], [5.916, 5.896, 15.449], [5.146, 4.731, 9.5], [4.02, 1.155, 5.312], [4.415, 9.487, 15.373], [9.005, 3.716, 16.087], [7.448, 7.756, 14.867], [8.201, 5.135, 7.148], [9.337, 1.757, 5.718], [6.716, 5.608, 6.579], [4.716, 9.475, 11.811], [8.079, 3.522, 7.175], [2.84, 0.066, 7.35], [6.01, 0.874, 8.341], [9.595, 6.762, 12.354], [5.057, 2.26, 5.999], [9.622, 5.495, 6.377], [9.686, 2.631, 11.231], [6.594, 2.456, 10.735], [3.342, 8.028, 7.625], [1.396, 0.926, 5.271], [5.08, 5.308, 6.566], [3.529, 10.293, 11.166], [7.834, 2.559, 15.984], [7.493, 1.018, 7.662], [6.347, 3.617, 9.56], [10.556, 5.618, 17.583], [1.676, 6.366, 6.165], [3.991, 4.17, 10.457], [8.993, 8.155, 11.679], [10.027, 3.13, 9.732], [4.261, 6.503, 5.768], [3.74, 1.423, 11.088], [2.147, 6.945, 16.133], [0.707, 5.04, 6.515], [0.472, 10.31, 12.096], [0.707, 1.94, 7.543], [2.33, 3.358, 12.236], [5.08, 1.998, 7.612], [5.863, 2.885, 12.085], [9.51, 4.686, 22.037], [6.014, 7.513, 19.604], [7.681, 2.404, 17.658], [4.259, 2.099, 23.143], [7.759, 2.1, 23.145], [4.406, 0.27, 14.43], [6.008, 6.048, 23.518], [2.576, 8.95, 18.222], [4.064, 2.271, 17.619], [7.855, 7.641, 17.727], [0.949, 0.03, 17.796], [9.465, 8.984, 18.139], [0.755, 8.822, 21.761], [9.512, 3.244, 23.567], [4.258, 8.821, 21.758], [4.347, 4.891, 17.828], [7.709, 5.022, 17.92], [4.263, 6.1, 21.559], [5.823, 9.553, 16.188], [4.327, 10.048, 18.24], [7.753, 8.82, 21.76], [9.503, 9.934, 22.044], [7.757, 6.102, 21.559], [9.504, 0.8, 23.517], [0.743, 2.831, 18.056], [0.682, 6.517, 19.505], [6.006, 9.938, 22.047], [7.763, 3.571, 21.751], [2.508, 3.241, 23.561], [0.737, 1.153, 19.458], [6.092, 10.19, 19.932], [3.919, 5.925, 16.129], [9.563, 4.962, 19.86], [0.759, 6.102, 21.558], [6.011, 4.688, 22.036], [6.008, 0.803, 23.524], [0.756, 7.345, 23.147], [9.606, 10.234, 19.84], [4.257, 7.346, 23.147], [2.398, 10.167, 19.903], [9.503, 8.49, 23.572], [9.376, 2.238, 19.612], [9.399, 3.704, 18.216], [2.422, 4.95, 19.734], [7.721, 6.363, 19.45], [0.757, 2.098, 23.141], [2.507, 6.046, 23.514], [4.261, 3.57, 21.749], [2.507, 0.799, 23.514], [0.755, 0.851, 21.558], [9.423, 7.514, 19.73], [7.671, 1.09, 19.45], [7.754, 7.345, 23.148], [3.885, 4.362, 14.626], [2.613, 3.551, 18.276], [2.507, 9.933, 22.042], [6.096, 8.984, 18.136], [4.353, 6.314, 19.426], [5.993, 4.998, 19.922], [2.569, 2.186, 19.75], [5.97, 2.214, 19.566], [2.635, 7.442, 19.638], [4.265, 0.851, 21.56], [2.507, 8.489, 23.57], [4.31, 1.078, 19.478], [1.97, 1.968, 15.08], [7.754, 0.851, 21.561], [0.759, 3.571, 21.747], [6.004, 8.492, 23.576], [2.511, 4.685, 22.036], [9.507, 6.048, 23.516], [6.01, 3.246, 23.562], [1.506, 3.771, 14.078], [4.345, 7.479, 17.634], [7.753, 10.211, 17.992], [6.079, 3.751, 18.324], [1.061, 0.02, 15.554], [2.948, 9.503, 16.133], [6.141, 8.286, 11.705], [10.645, 5.582, 14.962], [6.375, 3.046, 15.408], [2.121, 4.535, 16.436], [9.762, 9.185, 16.128], [7.899, 8.972, 12.532], [8.404, 5.951, 15.912], [4.559, 7.923, 14.757], [5.9, 4.409, 13.528], [9.98, 3.897, 12.335], [8.347, 9.763, 14.622], [4.183, 2.133, 15.406], [8.403, 1.287, 15.236]]}, "run_times": ["melt and quench of 2 cells with the learned potential PET-MAD, 64 runs (163 atoms): 2,088 to 6,359 s each on 4 vCPUs (AMD EPYC, Intel Xeon).", "r²SCAN relaxation, 127 runs (163 atoms): 118 to 863 s each on 16 vCPUs (AMD EPYC, Intel Xeon).", "HSE06 single point, 4 runs (163 atoms): 732 to 803 s each on 16 vCPUs (AMD EPYC, Intel Xeon)."]}